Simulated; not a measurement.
{"formula": "TaRuP", "space_group": "Pnma", "property": "band gap", "method": {"name": "HSE06, without phonons or spin–orbit coupling, but for the values that name the coupling", "program": "dft", "known_error": "In our tests HSE06 closed several narrow gaps, of up to 0.3 eV, and an optical one of 0.75 eV. A zero can also be false where the real crystal has a lower symmetry."}, "values": {"band_gap_eV": 0.0, "band_gap_with_spin_orbit_eV": 0.0}, "structure": {"cell": {"a": 6.301, "b": 3.711, "c": 7.162}, "sites": [["Ta", "4c", 0.0244, 0.25, 0.1718], ["Ru", "4c", 0.1451, 0.25, 0.5636], ["P", "4c", 0.2678, 0.25, 0.8753]], "relaxed_in": "r²SCAN", "starting_structure": "a calculated one from the Materials Project"}, "ground_state": {"method": "r²SCAN", "program": "dft", "energy_above_hull_meV_per_atom": 0, "band_gap_eV": 0.0, "band_gap_with_spin_orbit_eV": 0.0, "magnetic_order": "none"}, "notes_on_the_results": {"notes": ["The valence and conduction bands overlap, by at least 0.53 eV.", "When HSE06 is made self-consistent with spin–orbit coupling, any gap is still under 0.05 eV."]}, "run_times": {"this_property": ["HSE06 single point with band energies (12 atoms, 108 k-points, bands at 10 k-points): 3.4 min on 16 vCPUs (AMD EPYC).", "HSE06+SOC single point with band energies (12 atoms, 108 k-points, bands at 4 k-points): 7.1 min on 32 vCPUs (AMD EPYC).", "Together these used 4.7 vCPU-hours."]}}